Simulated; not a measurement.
{"formula": "YTe2S", "space_group": "Cmcm", "property": "orbital make-up of the electronic states", "method": {"name": "r²SCAN+rVV10, with Löwdin's projections of the states", "program": "our DFT code", "known_error": "In our tests on 61 crystals, our DFT code and VASP agreed within 0.05 eV on a centre and 1 point on a share nine times in ten, but another choice of orbitals often changes a share by 10 to 60% of itself, and typically moves a centre by 0.1 eV, or by 0.3 for an early metal's d and 0.7 for a metal's p."}, "notes": ["Our DFT code projects the states on free atoms' orbitals, made orthogonal by Löwdin's method, and our own script averages over energy, so counts and shares are approximate.", "A shell's centre is the mean energy of the middle 80% of its filled states, over all its element's atoms, and its marks are the means around their 10% and 90% points. Its count includes its share of the bonds, so a formally empty shell has one too.", "Energies are from the Fermi level, and states are counted down to −17 eV. A shell may have gaps between its marks, so its centre is a mean and needn't be a level. Weight in a distant band can pull a mark far out, and the centre too.", "Densities of states are of both spins, and are converged to about 5%, except beside narrow peaks and in dips. Those at the Fermi level are averaged over about 0.1 eV, so beside a steep edge they take in its tail.", "The rest of the states lies in shells that aren't named, such as most elements' outer s, or in no orbital, as between the atoms. Most metals' empty p shells aren't projected on, so their neighbours' counts and shares take in part of that weight.", "The d shell of Y is wide enough to take in part of the neighbours' states, so its weight in the filled states and at the Fermi level can be too high.", "These states are calculated without spin–orbit coupling, which would split Te 5p."], "structure": {"cell": {"a": 4.143, "b": 24.318, "c": 4.246}, "sites": [["Y", "4c", 0, 0.183, 0.25], ["Te", "4c", 0, 0.5767, 0.25], ["Te", "4c", 0, 0.9234, 0.25], ["S", "4c", 0, 0.2938, 0.25]], "relaxed_in": "r²SCAN+rVV10", "starting_structure": "a calculated one from the Alexandria database"}, "values": {"filled_shells": {"Y 4d": {"electrons_per_atom": 1.8, "centre_eV": null, "lower_mark_eV": null, "upper_mark_eV": -1.4}, "Te 5s": {"electrons_per_atom": 1.9, "centre_eV": -11.62, "lower_mark_eV": -13.9, "upper_mark_eV": -5.7}, "Te 5p": {"electrons_per_atom": 4.1, "centre_eV": -3.5, "lower_mark_eV": null, "upper_mark_eV": -1.1}, "S 3p": {"electrons_per_atom": 4.8, "centre_eV": -3.31, "lower_mark_eV": -4.7, "upper_mark_eV": -1.9}}, "states_at_the_fermi_level_per_eV_per_atom": 0.15, "mean_states_per_eV_per_atom_in_ranges_from_the_fermi_level": {"−1.5 to 0 eV": 0.31, "−0.3 to 0 eV": 0.16, "0 to 0.3 eV": 0.15, "0 to 1.5 eV": 0.18}, "shares_at_the_fermi_level_percent": {"Te 5p": 79, "Te 5s": 9, "Y 4d": 5, "S 3p": 2, "the rest": 4}, "states_at_the_fermi_level_per_eV_per_atom_of_its_element": {"Y 4d": 0.031, "Te 5s": 0.028, "Te 5p": 0.24, "S 3p": 0.014}}, "ground_state": {"method": "r²SCAN+rVV10", "program": "our DFT code", "energy_above_hull_meV_per_atom": 85, "magnetic_order": "none"}, "notes_on_the_results": {"notes": ["Part of Y 4d lies far down, among the s bands, which pull its lower mark down to −11.7 eV, and can pull its centre too, which comes out at −3.97 eV, so neither is given as a value.", "Part of Te 5p lies far down, among the s bands, which pull its lower mark down to −7.5 eV, so that isn't given as a value.", "Within 1.5 eV of the Fermi level the density of states, per eV and atom and averaged over about 0.1 eV, is highest (0.54) at the lower end of that range. Within 1.5 eV of the Fermi level it is lowest (0.15) at the Fermi level."]}, "run_times": {"this_property": ["Our DFT code, r²SCAN+rVV10 single point with density of states (8 atoms, 9×9×9 k-mesh, 16×16×16 k-mesh for the density of states): 53 s on 16 vCPUs (Intel Xeon)."]}}